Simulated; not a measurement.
{"step": "cyclo[C(CH3)CH2CH2CH2CH2]* → cyclo[C(CH3)CH2CH2CH2CH]* + H*", "face": "ScSi(010)", "about": "Part of a network of reactions for the thermal atomic layer deposition of ScSi on itself. The slab was cut from the crystal at rev-vdW-DF2's lattice (a = 3.975, b = 9.870, c = 3.658 Å), and is 7.6 Å thick, with its lowest 50% of atoms held and Sc and Si outermost. In rev-vdW-DF2 it had the lowest surface energy of 26 endings of 9 low-index faces that aren't polar, each in its smallest cell, at chemical potentials midway between those of the film's equilibria with its two neighbouring solids. In rev-vdW-DF2's tests of this slab with Cl, CO and an adatom, a finer k-mesh than the energies' moved an energy of adsorption by up to 0.01 eV (0.6%), a wider cell (where the site was the same) by 0.007 eV (0.3%), and more held layers by 0.02 eV (1.1%), where the percentages are of those energies' mean size. Its low work function can bring the program's warning of density in the vacuum, but 7.5 Å more vacuum moved the energies of HN(CH₃)₂, CH₃ and Br by at most 0.001 eV (0.1% of their binding).", "method": "Plane-wave PAW DFT in our DFT code. rev-vdW-DF2 made the structures and vibrations, from starts that learned potentials proposed, and r²SCAN+rVV10, optB88-vdW and RPBE are single points on those structures. optB88-vdW is close kin to rev-vdW-DF2, so their agreement shows little, and RPBE has no dispersion, so it binds large fragments too weakly. A star marks what is adsorbed. Each fragment is alone in its cell on a clean face, where a film that grows is crowded and rough. Energies are electronic, with no zero-point energy unless they say so. The slab is Sc32Si32, with its lowest 32 atoms held, in a cell of 1.16 nm² by 25 Å, with a dipole correction. Its k-mesh is 2×2 shifted for structures and 3×3 for energies, which are extrapolated from a Gaussian smearing of 0.2 eV. Each energy had a search for lower electronic states. rev-vdW-DF2's also tested for a magnet, and the other methods have spin only where it found one. Wavenumbers are with the slab held still, so by the reduced mass the stretch of a bond to one of its atoms is too low, by up to about half where that atom is much the lighter. Reactants and products are each at their lowest found, and apart, from runs that aren't among those timed here. Atoms count as bonded within 1.22 times the sum of their covalent radii plus 0.1 Å, and hollows of different stacking aren't told apart.", "search": "The learned potential PET-MAD began 18 scans and 40 guesses with the bonds half made, and refined the lowest, which it also tried at 24 other places. Another learned potential climbed from 32 copies of the lowest tops. DFT tried 4 of the lowest paths, and a lower one may exist. Moves between sites and conformers are taken to be faster than the step. One calculator jumped between all these structures, which is the likely cause of any warning on its trajectory's energy.", "known_errors": ["Against 15 barriers of small molecules on Ru, Rh, Ir and NiAl, derived from measurements (three are those of functionals that match molecular beams, one of them RPBE), the mean absolute error was 0.41 eV (46% of the mean size) in rev-vdW-DF2, 0.50 (55%) in r²SCAN+rVV10, 0.35 (39%) in optB88-vdW and 0.16 (18%) in RPBE. On average rev-vdW-DF2 put the 7 from the gas 0.56 eV (77%) too low, the 5 splittings on the surface 0.29 eV (31%) too low and the 3 recombinations 0.28 eV (22%) too high. In rev-vdW-DF2, 29 differences between them of over 0.2 eV (0.87 on average) were 58% off, and 86% had the right sign. So rev-vdW-DF2 missed our pass mark (0.2 eV and 25%, with differences under 50% off and 85% right in sign). RPBE met it. Trends between faces are barely tested. No measured case had a halogen, a precursor or a large ligand, or was on Mo or a silicide.", "A random 162 steps were searched again on PET-MAD alone, about three times as hard and from another seed. In rev-vdW-DF2 its top was over 0.1 eV lower (about 14% of a typical barrier) in 24, and that much higher in 11. Only 10 of the lower ones were converged saddles that lead to the products, and those were at most 0.5 eV lower.", "As a test of the program alone, VASP made r²SCAN+rVV10 single points on the same structures for 1099 steps of smaller fragments without spin. Its barriers differed from our DFT code's by a mean 0.004 eV (0.6% of their mean size), and by at most 0.03."], "outcome": "The top is a saddle that was converged on DFT's forces, with a negative curvature along its mode. DFT relaxations from its two sides gave the structures before and after it. Those could stop at 0.05 eV/Å, so either may be a shelf and no true minimum.", "top_above_the_reactants_eV": {"rev-vdW-DF2": 0.76, "r²SCAN+rVV10": 0.85, "optB88-vdW": 0.74, "RPBE": 0.74, "range": "0.11 eV, 14% of their mean size (0.11 eV without RPBE)"}, "reaction_energy_eV": {"rev-vdW-DF2": 0.23, "r²SCAN+rVV10": 0.26, "optB88-vdW": 0.17, "RPBE": 0.13, "range": "0.13 eV, 66% of their mean size (0.09 eV without RPBE)", "signs": "agree"}, "rates": {"about": "By transition-state theory, at kT/h over the highest in free energy of the top and the two sides, with no tunnelling, diffusion or count of equivalent paths. Where two fragments meet, a constant is per site, and is to be multiplied by both coverages. The adsorbate's atoms vibrate harmonically on a rigid slab, with imaginary modes and those under 50 cm⁻¹ raised to that, which understates the entropy of what is loosely bound.", "°C": [200, 300, 400], "forward": {"rev-vdW-DF2_zero_point_change_to_the_top_eV": -0.16, "rev-vdW-DF2_prefactor_over_the_top_at_300_°C_per_s": "6.7e+12", "log10_rate_constant_per_s": {"rev-vdW-DF2": [6.3, 7.5, 8.4], "r²SCAN+rVV10": [5.3, 6.7, 7.7], "optB88-vdW": [6.5, 7.7, 8.5], "RPBE": [6.6, 7.7, 8.5], "range": [1.3, 1.0, 0.8], "range_without_RPBE": [1.2, 1.0, 0.8]}}, "backward": {"rev-vdW-DF2_zero_point_change_to_the_top_eV": 0.0, "rev-vdW-DF2_prefactor_over_the_top_at_300_°C_per_s": "1.6e+12", "log10_rate_constant_per_s": {"rev-vdW-DF2": [6.6, 7.6, 8.3], "r²SCAN+rVV10": [5.9, 7.0, 7.8], "optB88-vdW": [6.1, 7.2, 8.0], "RPBE": [5.7, 6.9, 7.7], "range": [0.9, 0.7, 0.6], "range_without_RPBE": [0.7, 0.6, 0.5]}}}, "in_rev-vdW-DF2": {"apart": {"cyclo[C(CH3)CH2CH2CH2CH2]*": "C to 1 Sc (×3); C to 2 Sc", "cyclo[C(CH3)CH2CH2CH2CH]*": "C to 1 Sc", "H*": "H to 2 Sc"}, "along_the_path": {"before": {"eV_against_the_top_on_the_structures_mesh": -0.5, "parting_C6–H8_Å": 1.15, "bonded": "C to 1 Sc (×2); H to 1 Sc"}, "top": {"eV_against_the_top_on_the_structures_mesh": 0.0, "parting_C6–H8_Å": 1.73, "bonded": "C to 1 Sc (×2); H to 2 Sc"}, "after": {"eV_against_the_top_on_the_structures_mesh": -0.4, "parting_C6–H8_Å": 2.94, "bonded": "H to 2 Sc"}}, "at_the_top": {"bonds_to_the_slab_Å": {"C5–Sc(s)": [2.61], "C6–Sc(s)": [2.71], "H8–Sc(s)": [1.98, 2.13]}, "own_bonds_Å": {"C1–C5": 1.5, "C5–C6": 1.4, "C6–C9": 1.52, "C9–C12": 1.54, "C5–C15": 1.52, "C12–C15": 1.54}, "bader_charge_e": -0.78, "bader_charges_e": {"C1": -0.01, "C5": -0.17, "C6": -0.07, "C9": 0.04, "C12": 0.02, "C15": 0.04}, "work_function_eV": {"clean": 2.93, "with_it": 2.72}, "d_band_centre_of_the_bonded_atoms_when_clean_eV": 1.38, "largest_move_of_a_slab_atom_Å": 0.33, "wavenumbers_cm-1": "464i 49 63 90 111 175 191 226 271 332 363 454 554 604 735 796 844 868 897 919 955 988 1004 1014 1075 1096 1111 1180 1191 1218 1243 1261 1272 1298 1313 1408 1419 1423 1444 1461 1475 2794 2847 2855 2868 2871 2899 2903 2964 2989 3051", "structure_Å": "C1 0.00 0.00 2.68; H2 0.29 0.89 2.08; H3 -0.99 -0.37 2.35; H4 -0.13 0.37 3.71; C5 1.03 -1.10 2.61; C6 0.69 -2.44 2.78; H7 -0.35 -2.74 2.93; H8 0.57 -3.38 1.33; C9 1.80 -3.18 3.51; H10 1.53 -3.23 4.58; H11 1.96 -4.21 3.15; C12 3.02 -2.27 3.30; H13 3.77 -2.36 4.10; H14 3.52 -2.53 2.35; C15 2.42 -0.86 3.19; H16 2.32 -0.39 4.19; H17 3.05 -0.16 2.60; Sc(s) 1.60 -2.07 0.25; Sc(s) -0.61 -4.60 0.05"}}, "run_times": ["a search for a fragment's poses with the learned potential PET-MAD (81 atoms): 671 s on 16 vCPUs (AMD EPYC).", "a search for a step's saddles with the learned potential PET-MAD (81 atoms): 775 s on 16 vCPUs (Intel Xeon).", "rev-vdW-DF2 search for a saddle and its ends in our DFT code, with the learned potential PET-MAD choosing the steps, 2 runs (81 atoms): 418 to 1,176 s each on 16 vCPUs (AMD EPYC, Intel Xeon).", "rev-vdW-DF2 relaxation of a slab in our DFT code (64 atoms): 66 s on 16 vCPUs (Intel Xeon).", "rev-vdW-DF2 single point on a slab in our DFT code, with a search for lower electronic states, 3 runs (64 to 81 atoms): 26 to 321 s each on 16 vCPUs (AMD EPYC, Intel Xeon).", "r²SCAN+rVV10 single point on a slab in our DFT code, with a search for lower electronic states, 2 runs (64 to 81 atoms): 99 to 160 s each on 16 vCPUs (AMD EPYC).", "optB88-vdW single point on a slab in our DFT code, with a search for lower electronic states, 2 runs (64 to 81 atoms): 34 to 54 s each on 16 vCPUs (AMD EPYC).", "RPBE single point on a slab in our DFT code, with a search for lower electronic states, 2 runs (64 to 81 atoms): 23 to 48 s each on 16 vCPUs (AMD EPYC, Intel Xeon).", "searches for saddles and their ends with a learned potential, and not DFT (81 atoms): 22 s on one shared H100.", "rev-vdW-DF2 force constants of an adsorbate by finite differences in our DFT code, 3 runs (81 atoms): 392 to 487 s each on 16 vCPUs (AMD EPYC, Intel Xeon)."]}